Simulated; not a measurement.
{"material": "TiAl on CdSe(0001)", "family": "semiconductors under one contact", "design": {"semiconductor": "CdSe", "face": "(0001)", "contact": "TiAl"}, "name": "TiAl on CdSe(0001)", "semiconductor": "CdSe", "semiconductor_face": "(0001)", "contact": "TiAl", "contact_structure": "L1₀", "contact_space_group": "P4/mmm", "spin": "none, so any magnetic order is left out", "terminating_element": null, "segregated_element": null, "method": "Periodic cells of alternating semiconductor and contact, each with two interfaces and its own orientation of the contact, which takes the strain. The learned potential PET-MAD chose each cell's endings and arrangement. Our DFT code then relaxed all but the semiconductor's middle in r²SCAN (PAW, 480 eV). A barrier joins r²SCAN's Fermi level to the bulk's HSE06 band edges through the electrostatic potential in that middle, with spin–orbit coupling in the valence edge. It is the named face's, and the interface energy is the mean of that face's and the opposite one's. The interface energy is against the bulk semiconductor and the strained contact, whose strain energy is the learned potential's, at the chemical potentials given, and against the pure element for any added atoms. A relaxation has settled once its forces are under 0.12 eV/Å and the next step promises under 0.03 eV, or once they are under 0.35 eV/Å and two steps have gained under 0.03 eV.", "check_against_measurements": {"summary": "The calculated electron barriers were compared with 84 published values, for cleanly laid metals and a few silicides on 16 semiconductors, and their difference between two semiconductors under one contact was 0.42 eV off (root mean square), or 0.38 eV without two partly finished cases. Diamond, SiC, GaN and ZnO were then set aside, as their barriers had been 0.6 to 1.2 eV off in separate checks of changing the contact, and on the other eleven it was 0.30 eV off, against 0.58 eV for predicting none, with barriers that were 0.16 eV too low on average, and nearly 0.4 eV on ZnS, ZnTe and CdTe. The difference between two contacts on one III–V crystal was worse than predicting none, and so was that between two nitrides or other such compounds on Si or Ge. On Ge, counting a later comparison, six of the seven contacts that were calculated under 0.35 eV measure 0.49 to 0.60. The ordered alloys, InAs, GaSb, AlSb, AlP, BP, BAs, BeTe, CdSe, the polar faces of CdS, compound contacts on any of these but Si and Ge, hole barriers, interface energies and the effect of changing the face are unchecked.", "properties": {"electron barrier": {"bar": "missed, with an error in a change of 0.42 eV, against a bar of 0.40 and 1.50 for predicting no change, once two partly finished cases are counted", "least_change_taken_as_resolved": "0.45 eV"}}, "failed": {"a barrier's change between two contacts on one III–V crystal": "an error in a change of 0.22 eV, against a bar of 0.40 and 0.17 for predicting no change", "a barrier's change between two nitrides or other such compounds on Si or Ge": "an error in a change of 0.36 eV, against a bar of 0.40 and 0.26 for predicting no change"}}, "notes": ["a negative interface energy may mean that the two crystals gain by reacting, or may come from a free chemical potential's being put in the middle of its range. The barrier is that of the arrangements found, and another search could give a different one", "on this polar face the barrier is rough, as the potential's slope in the semiconductor's middle is followed in a straight line to the face", "every interface is clean and at 0 K; the search lets the outer 3 to 4 Å of each crystal mix, which for a reactive metal can take up most or all of the contact, as that may be only 11 Å thick", "the search is short and can miss the lowest arrangement, and the barriers have no image lowering or band bending", "the k-mesh is shifted to leave out the zone's centre, so states at a band's very edge aren't sampled; a negative barrier means that the Fermi level lies in the band, and its size is rough", "VASP supplied the band edges' small steps from the k-mesh to the true extrema, and the spin–orbit shift", "the search could add or remove outer atoms, so the element that meets the contact needn't be the one that usually ends this face"], "caution": "Some of these results are doubtful; see the notes after them.", "electron_barrier_eV": -0.25, "hole_barrier_eV": 1.66, "hse06_band_gap_eV": 1.41, "interface_energy_J_per_m2": -0.17, "values_are": "means over the cells", "cells_without_a_result": 0, "barrier_standard_error_eV": 0.16, "barrier_standard_error_is": "from these cells' scatter", "chemical_potentials_against_the_elements_eV": {"Cd": -0.76, "Se": -0.76, "Ti": -0.45, "Al": -0.45}, "cells": [{"contact_face": "(001)", "contact_strains_percent": [5.3, -1.7], "area_angstrom2": 98.1, "formula": "Al36Cd41Se51Ti48", "electron_barrier_eV": -0.09, "hole_barrier_eV": 1.5, "interface_energy_J_per_m2": -0.3, "rough_electron_barrier_at_the_opposite_face_eV": -0.33, "depth_of_the_deepest_atom_whose_bonding_differs_from_the_bulks_angstrom": 3.4, "k_mesh": [4, 2, 1], "largest_force_eV_per_angstrom": 0.094, "relaxation_settled": true, "thickest_mixed_layer_angstrom": 0.0, "contact_atoms": 84, "contact_atoms_over_3.6_angstrom_from_the_semiconductors": 60, "structure_from_the_learned_potential": {"lattice_angstrom": [[-8.692, 0.0, 0.0], [2.173, -11.292, 0.0], [3.802, 1.981, 40.087]], "species": ["Al", "Al", "Al", "Al", "Al", "Al", "Al", "Al", "Al", "Al", "Al", "Al", "Ti", "Ti", "Ti", "Ti", "Ti", "Ti", "Ti", "Ti", "Ti", "Ti", "Ti", "Ti", "Se", "Se", "Se", "Se", "Se", "Se", "Se", "Cd", "Cd", "Cd", "Cd", "Cd", "Se", "Se", "Se", "Se", "Se", "Se", "Cd", "Cd", "Cd", "Cd", "Cd", "Cd", "Se", "Se", "Se", "Se", "Se", "Se", "Cd", "Cd", "Cd", "Cd", "Cd", "Cd", "Se", "Se", "Se", "Se", "Se", "Se", "Cd", "Cd", "Cd", "Cd", "Cd", "Cd", "Se", "Se", "Se", "Se", "Se", "Se", "Cd", "Cd", "Cd", "Cd", "Cd", "Cd", "Se", "Se", "Se", "Se", "Se", "Se", "Cd", "Cd", "Cd", "Cd", "Cd", "Cd", "Se", "Se", "Se", "Se", "Se", "Se", "Cd", "Cd", "Cd", "Cd", "Cd", "Cd", "Se", "Se", "Se", "Se", "Se", "Se", "Se", "Se", "Ti", "Ti", "Ti", "Ti", "Ti", "Ti", "Ti", "Ti", "Ti", "Ti", "Ti", "Ti", "Al", "Al", "Al", "Al", "Al", "Al", "Al", "Al", "Al", "Al", "Al", "Al", "Ti", "Ti", "Ti", "Ti", "Ti", "Ti", "Ti", "Ti", "Ti", "Ti", "Ti", "Ti", "Al", "Al", "Al", "Al", "Al", "Al", "Al", "Al", "Al", "Al", "Al", "Al", "Ti", "Ti", "Ti", "Ti", "Ti", "Ti", "Ti", "Ti", "Ti", "Ti", "Ti", "Ti"], "cartesian_positions_angstrom": [[1.457, -9.696, -16.52], [-3.833, -1.261, -16.518], [-1.356, -6.842, -16.514], [-6.712, -1.24, -16.499], [-4.393, -9.724, -16.506], [-1.509, -9.726, -16.494], [-0.904, -1.23, -16.486], [-1.144, -4.062, -16.489], [-4.048, -4.092, -16.488], [-7.135, -6.877, -16.442], [-6.93, -4.099, -16.432], [-4.28, -6.87, -16.43], [-0.03, -11.072, -14.609], [-0.029, -8.28, -14.606], [-2.877, -8.317, -14.58], [0.433, -2.61, -14.543], [-2.482, -2.622, -14.517], [-5.358, -2.7, -14.499], [-2.953, -11.183, -14.495], [-2.699, -5.461, -14.453], [-5.826, -11.079, -14.45], [-5.781, -8.343, -14.422], [0.118, -5.448, -14.41], [-5.737, -5.585, -14.355], [1.206, -9.664, -12.832], [-3.471, -0.949, -12.801], [-1.501, -7.087, -12.822], [-4.069, -9.645, -12.808], [-4.222, -4.252, -12.768], [-6.789, -1.477, -12.737], [-1.023, -3.693, -12.724], [-7.061, -4.236, -11.999], [1.252, -6.997, -11.995], [-4.539, -7.055, -11.974], [-0.714, -0.99, -11.829], [-4.222, -2.414, -10.573], [-6.479, -3.716, -9.429], [0.164, -7.457, -9.483], [-0.123, -0.039, -9.433], [-4.261, -7.519, -9.389], [-4.454, -0.007, -9.308], [-2.228, -3.679, -9.247], [-6.47, -8.744, -8.428], [-0.013, -5.041, -8.399], [-2.033, -8.73, -8.455], [-4.299, -5.085, -8.361], [-6.658, -1.157, -8.372], [-2.255, -1.152, -8.309], [-6.519, -8.782, -5.757], [0.0, -5.018, -5.757], [-2.173, -8.782, -5.757], [-4.346, -5.018, -5.757], [-6.519, -1.255, -5.757], [-2.173, -1.255, -5.757], [-4.346, -7.528, -4.877], [-6.519, -3.764, -4.877], [0.0, -7.528, -4.877], [-2.173, -3.764, -4.877], [-4.346, 0.0, -4.877], [0.0, 0.0, -4.877], [-4.346, -7.528, -2.212], [-6.519, -3.764, -2.212], [0.0, -7.528, -2.212], [-2.173, -3.764, -2.212], [-4.346, 0.0, -2.212], [0.0, 0.0, -2.212], [-6.519, -8.782, -1.332], [0.0, -5.018, -1.332], [-2.173, -8.782, -1.332], [-4.346, -5.018, -1.332], [-6.519, -1.255, -1.332], [-2.173, -1.255, -1.332], [-6.519, -8.782, 1.332], [0.0, -5.018, 1.332], [-2.173, -8.782, 1.332], [-4.346, -5.018, 1.332], [-6.519, -1.255, 1.332], [-2.173, -1.255, 1.332], [-4.346, -7.528, 2.212], [-6.519, -3.764, 2.212], [0.0, -7.528, 2.212], [-2.173, -3.764, 2.212], [-4.346, 0.0, 2.212], [0.0, 0.0, 2.212], [-4.346, -7.528, 4.877], [-6.519, -3.764, 4.877], [0.0, -7.528, 4.877], [-2.173, -3.764, 4.877], [-4.346, 0.0, 4.877], [0.0, 0.0, 4.877], [-6.519, -8.782, 5.757], [0.0, -5.018, 5.757], [-2.173, -8.782, 5.757], [-4.346, -5.018, 5.757], [-6.519, -1.255, 5.757], [-2.173, -1.255, 5.757], [-6.514, -8.761, 8.433], [-0.015, -4.996, 8.459], [-2.152, -8.839, 8.397], [-4.375, -5.047, 8.412], [-6.486, -1.272, 8.468], [-2.11, -1.317, 8.455], [-0.013, -7.52, 9.201], [-4.307, -7.55, 9.219], [-2.094, -11.336, 9.283], [0.032, 0.002, 9.29], [-2.206, -3.817, 9.332], [-6.515, -3.796, 9.357], [-1.082, -10.839, 11.864], [-3.021, -4.589, 11.887], [-0.449, -2.366, 11.884], [-6.445, -5.147, 11.881], [-3.785, -7.94, 11.885], [-0.362, -7.494, 11.899], [-6.365, -10.365, 11.906], [-5.782, -1.864, 11.929], [-2.121, -9.117, 13.509], [-1.99, -6.313, 13.518], [-1.557, -0.664, 13.523], [0.734, -9.163, 13.534], [-4.675, -3.51, 13.558], [-7.526, -3.481, 13.56], [-4.849, -6.295, 13.549], [-7.404, -0.709, 13.558], [-5.049, -9.148, 13.658], [0.941, -6.312, 13.665], [-4.49, -0.679, 13.693], [-1.739, -3.475, 13.697], [-3.675, -10.542, 15.559], [-6.395, -7.732, 15.556], [-0.408, -4.912, 15.568], [-3.12, -2.078, 15.572], [-0.619, -7.737, 15.578], [-0.758, -10.534, 15.578], [-3.476, -7.718, 15.578], [-3.321, -4.918, 15.589], [-6.588, -10.564, 15.591], [-6.192, -4.895, 15.6], [-0.209, -2.066, 15.606], [-6.038, -2.096, 15.611], [-4.483, -0.667, 17.565], [-2.131, -9.137, 17.608], [-1.957, -6.321, 17.61], [-1.77, -3.497, 17.569], [-1.587, -0.67, 17.61], [0.764, -9.142, 17.606], [0.943, -6.323, 17.57], [-7.564, -3.498, 17.616], [-7.383, -0.67, 17.613], [-5.028, -9.138, 17.567], [-4.85, -6.319, 17.603], [-4.668, -3.497, 17.611], [-6.018, -2.078, 19.594], [-3.663, -10.552, 19.59], [-3.499, -7.729, 19.596], [-3.316, -4.903, 19.595], [-3.131, -2.084, 19.588], [-0.77, -10.561, 19.591], [-0.583, -7.724, 19.592], [-0.418, -4.908, 19.589], [-0.238, -2.088, 19.593], [-6.555, -10.547, 19.594], [-6.383, -7.725, 19.594], [-6.216, -4.913, 19.599], [-4.471, -0.679, 21.613], [-2.11, -9.143, 21.569], [-1.957, -6.309, 21.581], [-1.793, -3.504, 21.602], [-1.583, -0.692, 21.589], [0.781, -9.15, 21.578], [0.928, -6.314, 21.611], [-7.59, -3.493, 21.586], [-7.372, -0.674, 21.58], [-5.008, -9.14, 21.607], [-4.854, -6.307, 21.61], [-4.676, -3.489, 21.59]]}, "structure_relaxed_in_r2scan": {"lattice_angstrom": [[-8.692, 0.0, 0.0], [2.173, -11.292, 0.0], [3.799, 1.982, 40.02]], "species": ["Al", "Al", "Al", "Al", "Al", "Al", "Al", "Al", "Al", "Al", "Al", "Al", "Ti", "Ti", "Ti", "Ti", "Ti", "Ti", "Ti", "Ti", "Ti", "Ti", "Ti", "Ti", "Se", "Se", "Se", "Se", "Se", "Se", "Se", "Cd", "Cd", "Cd", "Cd", "Cd", "Se", "Se", "Se", "Se", "Se", "Se", "Cd", "Cd", "Cd", "Cd", "Cd", "Cd", "Se", "Se", "Se", "Se", "Se", "Se", "Cd", "Cd", "Cd", "Cd", "Cd", "Cd", "Se", "Se", "Se", "Se", "Se", "Se", "Cd", "Cd", "Cd", "Cd", "Cd", "Cd", "Se", "Se", "Se", "Se", "Se", "Se", "Cd", "Cd", "Cd", "Cd", "Cd", "Cd", "Se", "Se", "Se", "Se", "Se", "Se", "Cd", "Cd", "Cd", "Cd", "Cd", "Cd", "Se", "Se", "Se", "Se", "Se", "Se", "Cd", "Cd", "Cd", "Cd", "Cd", "Cd", "Se", "Se", "Se", "Se", "Se", "Se", "Se", "Se", "Ti", "Ti", "Ti", "Ti", "Ti", "Ti", "Ti", "Ti", "Ti", "Ti", "Ti", "Ti", "Al", "Al", "Al", "Al", "Al", "Al", "Al", "Al", "Al", "Al", "Al", "Al", "Ti", "Ti", "Ti", "Ti", "Ti", "Ti", "Ti", "Ti", "Ti", "Ti", "Ti", "Ti", "Al", "Al", "Al", "Al", "Al", "Al", "Al", "Al", "Al", "Al", "Al", "Al", "Ti", "Ti", "Ti", "Ti", "Ti", "Ti", "Ti", "Ti", "Ti", "Ti", "Ti", "Ti"], "cartesian_positions_angstrom": [[1.468, -9.704, -16.505], [-3.826, -1.264, -16.496], [-1.363, -6.847, -16.496], [-6.726, -1.242, -16.486], [-4.388, -9.72, -16.492], [-1.504, -9.728, -16.475], [-0.911, -1.251, -16.484], [-1.152, -4.058, -16.472], [-4.036, -4.09, -16.468], [-7.125, -6.874, -16.435], [-6.94, -4.097, -16.424], [-4.274, -6.867, -16.418], [-0.0, -11.078, -14.625], [-0.006, -8.28, -14.625], [-2.865, -8.317, -14.586], [0.417, -2.611, -14.532], [-2.513, -2.627, -14.494], [-5.38, -2.692, -14.528], [-2.948, -11.2, -14.501], [-2.702, -5.466, -14.44], [-5.812, -11.08, -14.445], [-5.78, -8.356, -14.419], [0.1, -5.439, -14.411], [-5.749, -5.58, -14.348], [1.223, -9.634, -12.804], [-3.466, -0.904, -12.775], [-1.488, -7.106, -12.791], [-4.064, -9.684, -12.793], [-4.233, -4.205, -12.756], [-6.739, -1.489, -12.706], [-1.058, -3.75, -12.698], [-7.063, -4.212, -12.047], [1.312, -6.981, -12.052], [-4.463, -7.053, -12.044], [-0.728, -0.994, -11.973], [-4.231, -2.388, -10.622], [-6.498, -3.716, -9.399], [0.168, -7.45, -9.485], [-0.117, -0.036, -9.458], [-4.26, -7.52, -9.392], [-4.441, -0.011, -9.25], [-2.244, -3.684, -9.223], [-6.471, -8.773, -8.463], [-0.028, -5.034, -8.426], [-2.021, -8.715, -8.502], [-4.333, -5.082, -8.386], [-6.675, -1.159, -8.397], [-2.219, -1.153, -8.331], [-6.519, -8.782, -5.757], [0.0, -5.018, -5.757], [-2.173, -8.782, -5.757], [-4.346, -5.018, -5.757], [-6.519, -1.255, -5.757], [-2.173, -1.255, -5.757], [-4.346, -7.528, -4.877], [-6.519, -3.764, -4.877], [0.0, -7.528, -4.877], [-2.173, -3.764, -4.877], [-4.346, 0.0, -4.877], [0.0, 0.0, -4.877], [-4.346, -7.528, -2.212], [-6.519, -3.764, -2.212], [0.0, -7.528, -2.212], [-2.173, -3.764, -2.212], [-4.346, 0.0, -2.212], [0.0, 0.0, -2.212], [-6.519, -8.782, -1.332], [0.0, -5.018, -1.332], [-2.173, -8.782, -1.332], [-4.346, -5.018, -1.332], [-6.519, -1.255, -1.332], [-2.173, -1.255, -1.332], [-6.519, -8.782, 1.332], [0.0, -5.018, 1.332], [-2.173, -8.782, 1.332], [-4.346, -5.018, 1.332], [-6.519, -1.255, 1.332], [-2.173, -1.255, 1.332], [-4.346, -7.528, 2.212], [-6.519, -3.764, 2.212], [0.0, -7.528, 2.212], [-2.173, -3.764, 2.212], [-4.346, 0.0, 2.212], [0.0, 0.0, 2.212], [-4.346, -7.528, 4.877], [-6.519, -3.764, 4.877], [0.0, -7.528, 4.877], [-2.173, -3.764, 4.877], [-4.346, 0.0, 4.877], [0.0, 0.0, 4.877], [-6.519, -8.782, 5.757], [0.0, -5.018, 5.757], [-2.173, -8.782, 5.757], [-4.346, -5.018, 5.757], [-6.519, -1.255, 5.757], [-2.173, -1.255, 5.757], [-6.515, -8.767, 8.418], [-0.001, -4.991, 8.444], [-2.157, -8.84, 8.389], [-4.356, -5.028, 8.399], [-6.486, -1.268, 8.446], [-2.118, -1.312, 8.439], [-0.015, -7.519, 9.224], [-4.312, -7.537, 9.241], [-2.104, -11.34, 9.342], [0.028, -0.01, 9.323], [-2.175, -3.804, 9.394], [-6.501, -3.788, 9.402], [-1.078, -10.83, 11.861], [-3.015, -4.593, 11.891], [-0.447, -2.365, 11.883], [-6.441, -5.152, 11.876], [-3.776, -7.948, 11.88], [-0.363, -7.486, 11.898], [-6.359, -10.365, 11.901], [-5.774, -1.866, 11.924], [-2.099, -9.102, 13.535], [-2.013, -6.333, 13.555], [-1.545, -0.648, 13.55], [0.71, -9.185, 13.554], [-4.686, -3.53, 13.589], [-7.505, -3.468, 13.585], [-4.828, -6.276, 13.568], [-7.424, -0.734, 13.578], [-5.048, -9.149, 13.667], [0.942, -6.31, 13.675], [-4.491, -0.683, 13.705], [-1.734, -3.476, 13.715], [-3.68, -10.548, 15.551], [-6.397, -7.734, 15.55], [-0.404, -4.913, 15.566], [-3.12, -2.08, 15.567], [-0.615, -7.738, 15.574], [-0.764, -10.54, 15.577], [-3.481, -7.726, 15.574], [-3.317, -4.919, 15.589], [-6.585, -10.562, 15.584], [-6.196, -4.902, 15.594], [-0.212, -2.07, 15.602], [-6.036, -2.096, 15.604], [-4.482, -0.666, 17.534], [-2.134, -9.14, 17.58], [-1.957, -6.32, 17.578], [-1.769, -3.498, 17.537], [-1.591, -0.671, 17.577], [0.765, -9.14, 17.576], [0.945, -6.325, 17.544], [-7.564, -3.501, 17.586], [-7.382, -0.667, 17.582], [-5.031, -9.138, 17.537], [-4.853, -6.323, 17.573], [-4.666, -3.498, 17.575], [-6.015, -2.081, 19.561], [-3.667, -10.553, 19.561], [-3.505, -7.728, 19.568], [-3.314, -4.902, 19.561], [-3.13, -2.086, 19.559], [-0.77, -10.565, 19.562], [-0.582, -7.722, 19.566], [-0.42, -4.906, 19.56], [-0.243, -2.088, 19.562], [-6.558, -10.546, 19.562], [-6.384, -7.728, 19.571], [-6.216, -4.915, 19.572], [-4.473, -0.682, 21.573], [-2.111, -9.143, 21.532], [-1.957, -6.298, 21.542], [-1.798, -3.502, 21.574], [-1.582, -0.692, 21.562], [0.781, -9.15, 21.546], [0.923, -6.312, 21.581], [-7.594, -3.49, 21.551], [-7.369, -0.675, 21.534], [-5.009, -9.142, 21.581], [-4.852, -6.306, 21.578], [-4.67, -3.49, 21.558]]}}, {"contact_face": "(001)", "contact_strains_percent": [0.2, -3.6], "area_angstrom2": 114.5, "formula": "Al45Cd48Se57Ti60", "electron_barrier_eV": -0.4, "hole_barrier_eV": 1.82, "interface_energy_J_per_m2": -0.03, "rough_electron_barrier_at_the_opposite_face_eV": 0.16, "k_mesh": [4, 4, 1], "largest_force_eV_per_angstrom": 0.063, "relaxation_settled": true, "thickest_mixed_layer_angstrom": 0.0, "contact_atoms": 105, "contact_atoms_over_3.6_angstrom_from_the_semiconductors": 75, "structure_from_the_learned_potential": {"lattice_angstrom": [[-2.173, 11.292, 0.0], [-8.692, -7.528, 0.0], [-1.099, -3.927, 40.323]], "species": ["Al", "Al", "Al", "Al", "Al", "Al", "Al", "Al", "Al", "Al", "Al", "Al", "Al", "Al", "Al", "Ti", "Ti", "Ti", "Ti", "Ti", "Ti", "Ti", "Ti", "Ti", "Ti", "Ti", "Ti", "Ti", "Ti", "Ti", "Se", "Se", "Se", "Se", "Se", "Se", "Se", "Cd", "Cd", "Cd", "Cd", "Cd", "Cd", "Se", "Se", "Se", "Se", "Se", "Se", "Se", "Cd", "Cd", "Cd", "Cd", "Cd", "Cd", "Cd", "Se", "Se", "Se", "Se", "Se", "Se", "Se", "Cd", "Cd", "Cd", "Cd", "Cd", "Cd", "Cd", "Se", "Se", "Se", "Se", "Se", "Se", "Se", "Cd", "Cd", "Cd", "Cd", "Cd", "Cd", "Cd", "Se", "Se", "Se", "Se", "Se", "Se", "Se", "Cd", "Cd", "Cd", "Cd", "Cd", "Cd", "Cd", "Se", "Se", "Se", "Se", "Se", "Se", "Se", "Cd", "Cd", "Cd", "Cd", "Cd", "Cd", "Cd", "Se", "Se", "Se", "Se", "Se", "Se", "Se", "Cd", "Cd", "Cd", "Cd", "Cd", "Cd", "Cd", "Se", "Se", "Se", "Se", "Se", "Se", "Se", "Se", "Ti", "Ti", "Ti", "Ti", "Ti", "Ti", "Ti", "Ti", "Ti", "Ti", "Ti", "Ti", "Ti", "Ti", "Ti", "Al", "Al", "Al", "Al", "Al", "Al", "Al", "Al", "Al", "Al", "Al", "Al", "Al", "Al", "Al", "Ti", "Ti", "Ti", "Ti", "Ti", "Ti", "Ti", "Ti", "Ti", "Ti", "Ti", "Ti", "Ti", "Ti", "Ti", "Al", "Al", "Al", "Al", "Al", "Al", "Al", "Al", "Al", "Al", "Al", "Al", "Al", "Al", "Al", "Ti", "Ti", "Ti", "Ti", "Ti", "Ti", "Ti", "Ti", "Ti", "Ti", "Ti", "Ti", "Ti", "Ti", "Ti"], "cartesian_positions_angstrom": [[-5.6, 5.548, -16.41], [-3.297, 4.027, -16.4], [-1.723, 6.331, -16.391], [-0.968, 2.477, -16.391], [-8.081, -2.754, -16.365], [-4.897, 1.727, -16.361], [-5.768, -4.248, -16.355], [-9.517, 4.758, -16.343], [-4.17, -1.966, -16.341], [-6.498, -0.483, -16.34], [-7.209, 3.248, -16.34], [-4.005, 7.856, -16.338], [-8.814, 1.047, -16.313], [-2.571, 0.23, -16.305], [-2.424, 10.071, -16.285], [-1.371, 4.387, -14.429], [-5.215, 3.685, -14.401], [-5.94, 7.403, -14.375], [-2.942, 2.157, -14.371], [-7.515, 5.158, -14.364], [-3.63, 5.927, -14.37], [-8.535, -0.879, -14.35], [-6.177, -2.419, -14.305], [-7.72, -4.636, -14.304], [-6.847, 1.394, -14.216], [-2.088, 8.209, -14.202], [-9.104, 2.883, -14.193], [-0.606, 0.69, -14.2], [-4.593, -0.151, -14.175], [-2.184, -1.587, -14.153], [-5.564, 5.526, -12.622], [-1.156, 2.713, -12.619], [-1.711, 6.078, -12.58], [-4.709, 1.996, -12.571], [-6.8, -0.614, -12.543], [-4.191, -2.254, -12.533], [-9.268, 4.876, -12.518], [-2.408, 10.221, -11.838], [-3.922, 7.759, -11.802], [-7.126, 3.203, -11.77], [-8.911, 0.921, -11.759], [-6.926, -3.562, -11.739], [-2.75, 0.21, -11.682], [-4.188, 0.043, -9.381], [-2.211, 11.261, -9.346], [-6.565, 3.698, -9.276], [-8.713, 0.044, -9.269], [-4.322, 7.487, -9.256], [-6.592, -3.732, -9.192], [-2.227, 3.793, -9.496], [-8.896, -4.959, -8.418], [-2.146, 6.149, -8.405], [-6.447, -1.154, -8.458], [-8.763, 2.526, -8.352], [-2.152, -1.302, -8.357], [-4.236, 2.548, -8.416], [-6.558, 6.239, -8.447], [-8.692, -5.018, -5.757], [-2.173, 6.273, -5.757], [-6.519, -1.255, -5.757], [-8.692, 2.509, -5.757], [-2.173, -1.255, -5.757], [-4.346, 2.509, -5.757], [-6.519, 6.273, -5.757], [-6.519, -3.764, -4.877], [-8.692, 0.0, -4.877], [-4.346, 0.0, -4.877], [-6.519, 3.764, -4.877], [0.0, 0.0, -4.877], [-2.173, 3.764, -4.877], [-4.346, 7.528, -4.877], [-6.519, -3.764, -2.212], [-8.692, 0.0, -2.212], [-4.346, 0.0, -2.212], [-6.519, 3.764, -2.212], [0.0, 0.0, -2.212], [-2.173, 3.764, -2.212], [-4.346, 7.528, -2.212], [-8.692, -5.018, -1.332], [-2.173, 6.273, -1.332], [-6.519, -1.255, -1.332], [-8.692, 2.509, -1.332], [-2.173, -1.255, -1.332], [-4.346, 2.509, -1.332], [-6.519, 6.273, -1.332], [-8.692, -5.018, 1.332], [-2.173, 6.273, 1.332], [-6.519, -1.255, 1.332], [-8.692, 2.509, 1.332], [-2.173, -1.255, 1.332], [-4.346, 2.509, 1.332], [-6.519, 6.273, 1.332], [-6.519, -3.764, 2.212], [-8.692, 0.0, 2.212], [-4.346, 0.0, 2.212], [-6.519, 3.764, 2.212], [0.0, 0.0, 2.212], [-2.173, 3.764, 2.212], [-4.346, 7.528, 2.212], [-6.519, -3.764, 4.877], [-8.692, 0.0, 4.877], [-4.346, 0.0, 4.877], [-6.519, 3.764, 4.877], [0.0, 0.0, 4.877], [-2.173, 3.764, 4.877], [-4.346, 7.528, 4.877], [-8.692, -5.018, 5.757], [-2.173, 6.273, 5.757], [-6.519, -1.255, 5.757], [-8.692, 2.509, 5.757], [-2.173, -1.255, 5.757], [-4.346, 2.509, 5.757], [-6.519, 6.273, 5.757], [-8.747, -5.033, 8.375], [-2.269, 6.389, 8.441], [-6.526, -1.281, 8.422], [-8.662, 2.545, 8.554], [-2.179, -1.273, 8.452], [-4.279, 2.494, 8.424], [-6.556, 6.226, 8.437], [-2.149, 3.862, 9.167], [-6.566, -3.801, 9.18], [-4.352, -0.021, 9.232], [-6.423, 3.744, 9.314], [-8.729, -0.005, 9.261], [-0.03, 0.004, 9.3], [-4.472, 7.563, 9.401], [-1.655, 4.49, 11.784], [-7.122, -4.318, 11.817], [-7.967, -0.551, 11.849], [-2.18, 8.496, 11.861], [-0.629, 0.691, 11.881], [-5.345, 3.848, 11.901], [-5.732, 7.659, 11.922], [-4.366, 0.109, 11.93], [-1.564, 6.499, 13.466], [-0.836, 2.741, 13.478], [-7.916, -2.535, 13.487], [-9.389, 5.022, 13.547], [-8.696, 1.216, 13.576], [-3.271, 4.221, 13.609], [-2.47, 0.486, 13.642], [-4.804, 1.994, 13.646], [-2.312, 10.263, 13.65], [-5.501, 5.745, 13.658], [-6.284, -0.258, 13.647], [-3.89, 8.001, 13.673], [-5.52, -4.006, 13.653], [-3.983, -1.765, 13.666], [-7.12, 3.489, 13.68], [-1.203, 4.62, 15.603], [-7.59, -4.394, 15.618], [-8.314, -0.673, 15.627], [-9.055, 3.121, 15.636], [-2.792, 2.379, 15.636], [-3.501, 6.108, 15.644], [-5.995, -2.151, 15.65], [-0.481, 0.897, 15.646], [-6.746, 1.597, 15.657], [-7.466, 5.379, 15.657], [-1.915, 8.354, 15.66], [-2.059, -1.386, 15.678], [-5.144, 3.863, 15.687], [-4.389, 0.118, 15.694], [-5.825, 7.634, 15.704], [-8.677, 1.219, 17.736], [-9.409, 5.011, 17.737], [-2.285, 10.274, 17.73], [-3.867, 7.998, 17.731], [-5.484, 5.745, 17.742], [-7.098, 3.489, 17.723], [-7.951, -2.535, 17.735], [-0.841, 2.752, 17.74], [-2.43, 0.5, 17.74], [-4.022, -1.773, 17.749], [-5.635, -4.031, 17.728], [-1.556, 6.487, 17.742], [-3.154, 4.243, 17.728], [-4.764, 1.99, 17.749], [-6.357, -0.28, 17.735], [-6.72, 1.612, 19.815], [-7.446, 5.373, 19.806], [-9.034, 3.116, 19.813], [-1.926, 8.381, 19.81], [-3.523, 6.124, 19.807], [-5.128, 3.873, 19.809], [-5.988, -2.158, 19.811], [-7.588, -4.411, 19.815], [-0.487, 0.861, 19.819], [-2.072, -1.404, 19.81], [-5.842, 7.629, 19.805], [-8.303, -0.653, 19.818], [-1.208, 4.621, 19.819], [-2.803, 2.37, 19.816], [-4.395, 0.103, 19.817], [-8.668, 1.228, 21.896], [-9.402, 5.001, 21.893], [-2.292, 10.253, 21.885], [-3.875, 7.989, 21.882], [-5.48, 5.763, 21.881], [-7.078, 3.511, 21.896], [-7.944, -2.538, 21.892], [-0.855, 2.752, 21.905], [-2.436, 0.475, 21.888], [-4.026, -1.807, 21.887], [-5.63, -4.048, 21.88], [-1.566, 6.498, 21.894], [-3.168, 4.27, 21.886], [-4.755, 2.005, 21.879], [-6.348, -0.284, 21.89]]}, "structure_relaxed_in_r2scan": {"lattice_angstrom": [[-2.173, 11.292, 0.0], [-8.692, -7.528, 0.0], [-1.094, -3.924, 40.263]], "species": ["Al", "Al", "Al", "Al", "Al", "Al", "Al", "Al", "Al", "Al", "Al", "Al", "Al", "Al", "Al", "Ti", "Ti", "Ti", "Ti", "Ti", "Ti", "Ti", "Ti", "Ti", "Ti", "Ti", "Ti", "Ti", "Ti", "Ti", "Se", "Se", "Se", "Se", "Se", "Se", "Se", "Cd", "Cd", "Cd", "Cd", "Cd", "Cd", "Se", "Se", "Se", "Se", "Se", "Se", "Se", "Cd", "Cd", "Cd", "Cd", "Cd", "Cd", "Cd", "Se", "Se", "Se", "Se", "Se", "Se", "Se", "Cd", "Cd", "Cd", "Cd", "Cd", "Cd", "Cd", "Se", "Se", "Se", "Se", "Se", "Se", "Se", "Cd", "Cd", "Cd", "Cd", "Cd", "Cd", "Cd", "Se", "Se", "Se", "Se", "Se", "Se", "Se", "Cd", "Cd", "Cd", "Cd", "Cd", "Cd", "Cd", "Se", "Se", "Se", "Se", "Se", "Se", "Se", "Cd", "Cd", "Cd", "Cd", "Cd", "Cd", "Cd", "Se", "Se", "Se", "Se", "Se", "Se", "Se", "Cd", "Cd", "Cd", "Cd", "Cd", "Cd", "Cd", "Se", "Se", "Se", "Se", "Se", "Se", "Se", "Se", "Ti", "Ti", "Ti", "Ti", "Ti", "Ti", "Ti", "Ti", "Ti", "Ti", "Ti", "Ti", "Ti", "Ti", "Ti", "Al", "Al", "Al", "Al", "Al", "Al", "Al", "Al", "Al", "Al", "Al", "Al", "Al", "Al", "Al", "Ti", "Ti", "Ti", "Ti", "Ti", "Ti", "Ti", "Ti", "Ti", "Ti", "Ti", "Ti", "Ti", "Ti", "Ti", "Al", "Al", "Al", "Al", "Al", "Al", "Al", "Al", "Al", "Al", "Al", "Al", "Al", "Al", "Al", "Ti", "Ti", "Ti", "Ti", "Ti", "Ti", "Ti", "Ti", "Ti", "Ti", "Ti", "Ti", "Ti", "Ti", "Ti"], "cartesian_positions_angstrom": [[-5.613, 5.551, -16.381], [-3.303, 4.028, -16.36], [-1.727, 6.336, -16.372], [-0.979, 2.477, -16.369], [-8.08, -2.742, -16.35], [-4.898, 1.737, -16.345], [-5.768, -4.252, -16.334], [-9.524, 4.751, -16.332], [-4.173, -1.968, -16.328], [-6.507, -0.477, -16.333], [-7.219, 3.251, -16.327], [-4.024, 7.854, -16.327], [-8.807, 1.051, -16.305], [-2.577, 0.23, -16.305], [-2.432, 10.069, -16.281], [-1.358, 4.404, -14.445], [-5.237, 3.691, -14.404], [-5.962, 7.408, -14.374], [-2.931, 2.145, -14.377], [-7.54, 5.149, -14.361], [-3.651, 5.942, -14.389], [-8.529, -0.867, -14.36], [-6.17, -2.395, -14.332], [-7.727, -4.642, -14.346], [-6.829, 1.389, -14.224], [-2.093, 8.197, -14.229], [-9.118, 2.874, -14.2], [-0.623, 0.678, -14.218], [-4.579, -0.124, -14.221], [-2.19, -1.587, -14.162], [-5.586, 5.537, -12.59], [-1.17, 2.742, -12.608], [-1.694, 6.085, -12.57], [-4.682, 1.987, -12.552], [-6.791, -0.595, -12.539], [-4.171, -2.175, -12.526], [-9.366, 4.828, -12.511], [-2.422, 10.204, -11.83], [-3.938, 7.743, -11.854], [-7.125, 3.232, -11.831], [-8.91, 0.929, -11.798], [-6.851, -3.596, -11.81], [-2.704, 0.254, -11.718], [-4.196, 0.036, -9.388], [-2.213, 11.241, -9.311], [-6.564, 3.688, -9.291], [-8.694, 0.037, -9.281], [-4.319, 7.489, -9.268], [-6.577, -3.743, -9.233], [-2.214, 3.782, -9.457], [-8.867, -4.984, -8.438], [-2.138, 6.159, -8.421], [-6.431, -1.166, -8.481], [-8.748, 2.514, -8.358], [-2.172, -1.304, -8.361], [-4.249, 2.529, -8.43], [-6.548, 6.228, -8.472], [-8.692, -5.018, -5.757], [-2.173, 6.273, -5.757], [-6.519, -1.255, -5.757], [-8.692, 2.509, -5.757], [-2.173, -1.255, -5.757], [-4.346, 2.509, -5.757], [-6.519, 6.273, -5.757], [-6.519, -3.764, -4.877], [-8.692, 0.0, -4.877], [-4.346, 0.0, -4.877], [-6.519, 3.764, -4.877], [0.0, 0.0, -4.877], [-2.173, 3.764, -4.877], [-4.346, 7.528, -4.877], [-6.519, -3.764, -2.212], [-8.692, 0.0, -2.212], [-4.346, 0.0, -2.212], [-6.519, 3.764, -2.212], [0.0, 0.0, -2.212], [-2.173, 3.764, -2.212], [-4.346, 7.528, -2.212], [-8.692, -5.018, -1.332], [-2.173, 6.273, -1.332], [-6.519, -1.255, -1.332], [-8.692, 2.509, -1.332], [-2.173, -1.255, -1.332], [-4.346, 2.509, -1.332], [-6.519, 6.273, -1.332], [-8.692, -5.018, 1.332], [-2.173, 6.273, 1.332], [-6.519, -1.255, 1.332], [-8.692, 2.509, 1.332], [-2.173, -1.255, 1.332], [-4.346, 2.509, 1.332], [-6.519, 6.273, 1.332], [-6.519, -3.764, 2.212], [-8.692, 0.0, 2.212], [-4.346, 0.0, 2.212], [-6.519, 3.764, 2.212], [0.0, 0.0, 2.212], [-2.173, 3.764, 2.212], [-4.346, 7.528, 2.212], [-6.519, -3.764, 4.877], [-8.692, 0.0, 4.877], [-4.346, 0.0, 4.877], [-6.519, 3.764, 4.877], [0.0, 0.0, 4.877], [-2.173, 3.764, 4.877], [-4.346, 7.528, 4.877], [-8.692, -5.018, 5.757], [-2.173, 6.273, 5.757], [-6.519, -1.255, 5.757], [-8.692, 2.509, 5.757], [-2.173, -1.255, 5.757], [-4.346, 2.509, 5.757], [-6.519, 6.273, 5.757], [-8.733, -5.033, 8.37], [-2.255, 6.38, 8.43], [-6.525, -1.274, 8.413], [-8.665, 2.549, 8.532], [-2.176, -1.268, 8.435], [-4.28, 2.503, 8.415], [-6.518, 6.25, 8.422], [-2.142, 3.851, 9.21], [-6.543, -3.8, 9.192], [-4.348, -0.014, 9.243], [-6.427, 3.763, 9.304], [-8.729, -0.0, 9.292], [-0.036, 0.004, 9.324], [-4.423, 7.579, 9.448], [-1.65, 4.49, 11.793], [-7.065, -4.33, 11.804], [-7.933, -0.546, 11.845], [-2.169, 8.495, 11.876], [-0.612, 0.69, 11.896], [-5.385, 3.852, 11.891], [-5.687, 7.656, 11.921], [-4.342, 0.122, 11.934], [-1.562, 6.468, 13.531], [-0.86, 2.773, 13.55], [-7.93, -2.552, 13.509], [-9.429, 5.067, 13.572], [-8.714, 1.172, 13.594], [-3.285, 4.225, 13.665], [-2.458, 0.503, 13.697], [-4.808, 1.998, 13.704], [-2.297, 10.268, 13.709], [-5.51, 5.748, 13.713], [-6.259, -0.276, 13.684], [-3.864, 7.984, 13.727], [-5.502, -3.973, 13.69], [-3.961, -1.762, 13.721], [-7.135, 3.492, 13.712], [-1.208, 4.624, 15.619], [-7.582, -4.378, 15.627], [-8.301, -0.684, 15.633], [-9.051, 3.124, 15.642], [-2.801, 2.386, 15.65], [-3.507, 6.106, 15.664], [-5.997, -2.15, 15.654], [-0.483, 0.906, 15.655], [-6.758, 1.591, 15.649], [-7.482, 5.388, 15.651], [-1.912, 8.347, 15.669], [-2.05, -1.389, 15.681], [-5.154, 3.868, 15.694], [-4.387, 0.12, 15.699], [-5.821, 7.634, 15.711], [-8.677, 1.221, 17.705], [-9.411, 5.018, 17.709], [-2.287, 10.276, 17.688], [-3.868, 8.002, 17.696], [-5.494, 5.748, 17.71], [-7.108, 3.491, 17.683], [-7.944, -2.531, 17.73], [-0.849, 2.761, 17.716], [-2.429, 0.504, 17.692], [-4.02, -1.768, 17.7], [-5.636, -4.027, 17.704], [-1.558, 6.485, 17.725], [-3.163, 4.246, 17.708], [-4.77, 1.99, 17.705], [-6.356, -0.275, 17.698], [-6.714, 1.617, 19.791], [-7.444, 5.374, 19.784], [-9.034, 3.117, 19.791], [-1.934, 8.391, 19.791], [-3.53, 6.131, 19.78], [-5.13, 3.87, 19.788], [-5.982, -2.15, 19.79], [-7.586, -4.411, 19.795], [-0.493, 0.859, 19.796], [-2.076, -1.399, 19.789], [-5.845, 7.638, 19.78], [-8.303, -0.64, 19.795], [-1.213, 4.619, 19.795], [-2.808, 2.366, 19.795], [-4.395, 0.109, 19.797], [-8.666, 1.233, 21.882], [-9.408, 5.0, 21.88], [-2.297, 10.257, 21.89], [-3.885, 7.984, 21.872], [-5.482, 5.765, 21.858], [-7.08, 3.516, 21.889], [-7.952, -2.53, 21.863], [-0.863, 2.756, 21.886], [-2.442, 0.478, 21.89], [-4.028, -1.799, 21.88], [-5.629, -4.041, 21.869], [-1.569, 6.503, 21.869], [-3.17, 4.283, 21.874], [-4.756, 2.01, 21.886], [-6.346, -0.279, 21.887]]}}], "notes_on_the_results": {"notes": ["in cells 1 and 2 the two interfaces together are rich in the semiconductor's anions, as the search could choose among a face's endings and add atoms; a real contact with fewer to draw on could have another barrier", "the chemical potentials given are in the middle of the range that the two crystals allow; the search could add or remove atoms at those, as if from a reservoir, and the interface energy includes what that gained; had the two crystals been their only source, with pure elements left over, the same cells would give about 0.8 J/m², or less if those elements reacted in turn", "at electron barriers under 0.16 eV the Fermi level is inside r²SCAN's own conduction band, whose electrons may hold the barrier up", "the calculated gap is 0.2 to 0.4 eV narrower than the measured one"]}, "run_times": ["structure search with the learned potential PET-MAD, 7 runs (116 to 218 atoms): 674 to 1,289 s each on 16 vCPUs (AMD EPYC).", "r²SCAN relaxation in our DFT code (176 atoms): 733 s on 16 vCPUs (Intel Xeon).", "r²SCAN single point in our DFT code (176 atoms): 391 s on 60 vCPUs (AMD EPYC).", "r²SCAN relaxation in our DFT code (210 atoms): 408 s on 60 vCPUs (AMD EPYC).", "r²SCAN single point in our DFT code (210 atoms): 625 s on 60 vCPUs (Intel Xeon)."]}